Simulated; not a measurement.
{"formula": "TlBa2AcO5", "space_group": "Cmc2_1", "property": "band gap", "method": {"name": "HSE06, without phonons or spin–orbit coupling, but for the values that name the coupling", "program": "dft", "known_error": "In our tests on 56 compounds of Tl, Pb or Bi, HSE06 without spin–orbit coupling missed the measured gap by 0.5 eV on average, and was usually too wide."}, "notes": ["The change that spin–orbit coupling makes to the gap is from HSE06 made self-consistent with it.", "In our tests on 16 gaps under 4 eV, HSE06 with the coupling was 0.2 eV narrower than measured on average, and it can be 1 eV narrower in an ionic crystal.", "Coordinates of k are in the reciprocal axes of the conventional cell."], "values": {"band_gap_eV": 2.32, "gap_type": "indirect", "valence_top_at": "zone-boundary point k = (0.5, 0.5, 0.5)", "conduction_bottom_at": "Γ", "least_direct_gap_eV": 2.64, "least_direct_gap_at": "Γ", "band_gap_with_spin_orbit_eV": 2.13, "least_direct_gap_with_spin_orbit_eV": 2.59}, "structure": {"cell": {"a": 3.757, "b": 15.101, "c": 12.506}, "sites": [["Tl", "4a", 0, 0.0039, 0], ["Ba", "4a", 0, 0.3751, 0.2361], ["Ba", "4a", 0, 0.3742, 0.7493], ["Ac", "4a", 0, 0.2612, 0.4829], ["O", "4a", 0, 0.0066, 0.6703], ["O", "4a", 0, 0.1121, 0.4025], ["O", "4a", 0, 0.2186, 0.8484], ["O", "4a", 0, 0.234, 0.117], ["O", "4a", 0, 0.4291, 0.452]], "relaxed_in": "r²SCAN", "starting_structure": "a calculated one from the Alexandria database"}, "ground_state": {"method": "r²SCAN", "program": "dft", "energy_above_hull_meV_per_atom": 38, "band_gap_eV": 1.38, "band_gap_with_spin_orbit_eV": 1.21, "magnetic_order": "none"}, "run_times": {"this_property": ["HSE06 single point with band energies (18 atoms, 40 k-points, bands at 4 k-points): 88 s on 32 vCPUs (Intel Xeon).", "HSE06 single point with band energies (18 atoms, 12 k-points, bands at 1 k-point): 30 s on 16 vCPUs (Intel Xeon).", "HSE06+SOC single point with band energies (18 atoms, 12 k-points, bands at 1 k-point): 9.7 min on 32 vCPUs (Intel Xeon).", "Together these used 6.1 vCPU-hours."]}}